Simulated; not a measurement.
{"formula": "SrPd3O4", "space_group": "Pm-3n", "property": "plasma frequency and Fermi velocity", "method": {"name": "r²SCAN", "program": "The DFT code and BoltzTraP2 26.3.1", "known_error": "In our tests on 28 metals, its plasma frequencies missed the measured ones by 13% in the median and were mostly too high, most of all in the magnets Fe and FeSn, at 1.7 and 2.6 times the measured."}, "notes": ["BoltzTraP2 interpolated the bands from 110 irreducible k-points. The sums over the Fermi surface are at 300 K, without spin–orbit coupling. The plasma frequency is Drude's, unscreened. All electrons are taken to have one mean free path λ, which isn't calculated. Correlations that make electrons heavier are left out."], "caution": "Some of these results are doubtful; see the notes after them.", "structure": {"cell": {"a": 5.844}, "sites": [["Sr", "2a", 0, 0, 0], ["Pd", "6c", 0.25, 0, 0.5], ["O", "8e", 0.25, 0.25, 0.25]], "relaxed_in": "r²SCAN", "starting_structure": "a measured one from the Crystallography Open Database"}, "values": {"plasma_frequency_eV": 0.97, "rms_fermi_velocity_1e5_m_per_s": 1.79, "resistivity_times_mean_free_path_1e-16_ohm_m2": 107}, "ground_state": {"method": "r²SCAN", "program": "dft", "energy_above_hull_meV_per_atom": 0, "magnetic_order": "none"}, "notes_on_the_results": {"notes": ["In this method it has few carriers, whose number rests on a slight overlap of the bands, so these figures are only rough.", "The remaining notes are on the crystal's structure and ground state.", "The ground state's bands, in r²SCAN, touch or overlap only slightly, and that functional can close a real gap."]}, "run_times": {"this_property": ["r²SCAN single point with band energies (16 atoms, 256 k-points, bands at 28 k-points): 12 s on 4 vCPUs (AMD EPYC).", "r²SCAN single point with band energies, 4 runs (16 atoms, 256 k-points): from 6 s (bands at 56 k-points) to 18 s (bands at 320 k-points) on 16 vCPUs, summing to 43 s.", "BoltzTraP2, band interpolation and Boltzmann transport, 3 runs (16 atoms): from 2 s (3 bands, 28 irreducible k-points) to 3 s (4 bands, 110 irreducible k-points) on 4 vCPUs (Intel Xeon), summing to 7 s.", "Together these used 13 vCPU-minutes."]}}